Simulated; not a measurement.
{"formula": "MnPd8Pt2", "space_group": "C2/m", "property": "magnetic ground state among collinear orders", "method": {"name": "r²SCAN", "program": "dft", "known_error": "On metals of V to Ni other than oxides and halides in our tests, it told rightly whether a magnet has a net moment or is an antiferromagnet in 82 of 96, made strong magnets' net moments 14% too large on average, and gave moments to 13 of 22 that have no magnetic order. Its competing phases and elements may have used any of our builds. Put on one zero, their energies agreed within 0.13 meV per atom in nine of ten, but about one magnetic run in fifty ended in another state."}, "notes": ["The moments are spins alone, and a site's is that within a sphere whose radius is about 0.4 of its atom's shortest bond.", "A label such as Pd1 counts that element's sites, in the structure's order.", "The values with spin–orbit coupling rest on a further run, with no atom moved and the spins started along c. All the others leave it out.", "Moments that are too large can reverse the polarisation's sign, as they do in iron.", "In our tests r²SCAN made most magnetic metals' net moments too large, a few by over half. A weak moment can be several times too large, and even a large one may not be real."], "caution": "Some of these results are doubtful; see the notes after them.", "values": {"magnetic_order": "ferromagnetic", "kind_of_order_is_decided_in_this_method": true, "net_moment_μB_per_formula_unit": 7.07, "magnetisation_T": 0.5, "site_moments_μB": {"Mn": 4.19, "Pd1": 0.31, "Pd2": 0.26, "Pd3": 0.28, "Pd4": 0.32, "Pt": 0.29}, "spin_polarisation_at_fermi_level_percent": -35, "with_spin_orbit": {"sizes_of_spin_moments_μB": {"Mn": 4.18, "Pd": 0.22, "Pt": 0.2}, "net_spin_moment_μB_per_formula_unit": 6.34}, "without_it_on_the_same_k_points": {"sizes_of_spin_moments_μB": {"Mn": 4.19, "Pd": 0.28, "Pt": 0.28}, "net_spin_moment_μB_per_formula_unit": 6.99}, "list_of_orders": [{"order": "parallel spins", "energy_meV_per_magnetic_atom": 0}, {"order": "spins opposed in none of the Mn–Mn pairs at 3.91 Å, none at 6.16 Å and half at 7.33 Å", "energy_meV_per_magnetic_atom": 11.6}, {"order": "spins opposed in none of the Mn–Mn pairs at 3.91 Å, none at 6.16 Å and all at 7.33 Å", "energy_meV_per_magnetic_atom": 18.2}, {"order": "spins opposed in none of the Mn–Mn pairs at 3.91 Å, all at 6.16 Å and none at 7.33 Å", "energy_meV_per_magnetic_atom": 26}, {"order": "spins opposed in all of the Mn–Mn pairs at 3.91 Å, none at 6.16 Å and half at 7.33 Å", "energy_meV_per_magnetic_atom": 31}]}, "structure": {"cell": {"a": 14.132, "b": 3.91, "c": 6.158, "beta": 104.81}, "sites": [["Mn", "2a", 0, 0, 0], ["Pd", "4i", 0.09, 0, 0.4482], ["Pd", "4i", 0.1813, 0, 0.9099], ["Pd", "4i", 0.3656, 0, 0.8213], ["Pd", "4i", 0.4549, 0, 0.2706], ["Pt", "4i", 0.2748, 0, 0.3672]], "relaxed_in": "r²SCAN", "starting_structure": "a calculated one from the Alexandria database"}, "ground_state": {"method": "r²SCAN", "program": "dft", "energy_above_hull_meV_per_atom": 17}, "notes_on_the_results": {"notes": ["By their coarse meshes of k-points, the list's energies can be several meV off.", "The polarisation is averaged over about 0.1 eV, and is negative since it favours the minority spin.", "This is the lowest state found from eight collinear starts. The list's distances and energies, per Mn, are from rougher runs with fewer k-points, on the structure relaxed from parallel spins. With the two compared states relaxed and with the full k-points, the best other state of short period (spins opposed in none of the pairs at 3.91 Å, none at 6.16 Å and all at 7.33 Å) lies 17.8 meV per Mn higher. An order that turns over less often, as with two layers up and two down, or unevenly, as with one spin in four, lies closer to parallel spins, at +13.1 meV per Mn with the full k-points, but isn't counted as the best other state. The list leaves out further states, from +27 up."]}}